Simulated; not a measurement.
{"formula": "Mg3Si2As4", "space_group": "C2/c", "property": "refractive index and optical absorption", "method": {"name": "r²SCAN by independent particles, moved to HSE06's gap, without excitons, local fields, phonons or spin–orbit coupling", "program": "dft", "known_error": "In our tests on 54 crystals with direct gaps over 1.2 eV, it missed the refractive index measured below the gap by 3% on average, while Abbe numbers were about a quarter too high, and absorption near the edge was often only half the measured."}, "notes": ["The onsets share the error of HSE06's gap. In our tests on 150 semiconductors to which it gave 1 to 4 eV, HSE06 missed the measured gap by 0.3 eV on average, and was up to about 1 eV too narrow in ionic ones.", "Coordinates of k are in the reciprocal axes of the conventional cell."], "caution": "Some of these results are doubtful; see the notes after them.", "structure": {"cell": {"a": 8.523, "b": 15.453, "c": 6.659, "beta": 122.87}, "sites": [["Mg", "4e", 0, 0.0562, 0.25], ["Mg", "4e", 0, 0.3248, 0.25], ["Mg", "4e", 0, 0.5636, 0.25], ["Si", "8f", 0.1605, 0.1764, 0.8474], ["As", "8f", 0.2468, 0.3073, 0.7474], ["As", "8f", 0.2479, 0.4448, 0.2619]], "relaxed_in": "r²SCAN", "starting_structure": "a guess, made by putting other elements into another crystal's structure, and relaxing or resizing it with learned potentials"}, "values": {"refractive_index_at_long_wavelengths": 3.47, "electronic_permittivity": 12.0, "refractive_index_at_589_nm": 4.31, "refractive_index_at_589_nm_by_polarisation": {"at 22° from a": 4.04, "along b": 4.4, "at 11° from c": 4.49}, "birefringence_at_long_wavelengths": 0.304, "birefringence_at_589_nm": 0.452, "abbe_number": null, "onset_of_direct_absorption_at_1_per_μm_eV": 1.79, "onset_above_band_gap_eV": 0.6, "onset_of_direct_absorption_at_10_per_μm_eV": 2.19, "direct_absorption_at_589_nm_per_μm": 8.0, "efficiency_of_an_ideal_solar_cell_0.5_μm_thick_by_direct_absorption_percent": 18.7}, "ground_state": {"method": "r²SCAN", "program": "dft", "energy_above_hull_meV_per_atom": 79, "magnetic_order": "none"}, "notes_on_the_results": {"notes": ["Every transition is moved up by 0.17 eV, which makes the least direct gap 1.38 eV, as in HSE06. The band gap in HSE06 is 1.19 eV, and without phonons nothing is absorbed between the two.", "The transition across r²SCAN's least direct gap, at a point near k = (0.55, 0, −0.25), is weak: its Kane energy 2|p|²/m is 0.07 eV, as a mean over polarisations. The first transition at that point whose mean Kane energy is 1 eV or more lies 1.45 eV higher.", "Direct absorption that is under 1 per μm, but can still matter in a thick piece, begins at the least direct gap of 1.38 eV.", "Some polarisation reaches 1 per μm at 1.68 eV, and at 1.85 eV all of them do, a spread of 0.17 eV. The first polarisation lies along b and the last at 10° from c, 90° apart.", "Up to 8 eV, the mean ε₂, smoothed by 0.1 eV, has a peak of 22 at 4.0 eV.", "Light of 589 nm lies above the direct gap, so the index there is the real part of a complex one, which we haven't tested and which can change fast with the wavelength. The mean index rises by 0.2486 from 656 to 486 nm, for an Abbe number of 13.3, which doesn't count, since the crystal absorbs at or near those wavelengths.", "Sunlight (AM1.5G) offers 40.4 mA/cm² above the band gap of 1.19 eV, of which a film 500 nm thick on a mirror, with no reflection at its front, absorbs 23.0 by direct transitions. With only the radiative loss of a perfect absorber with that gap, a film's efficiency would be 18.7%.", "The remaining notes are on the crystal's structure and ground state.", "At its size, the gap in r²SCAN is typically 20 to 40% too narrow, by our tests, and can be under half the real one."]}, "run_times": {"this_property": ["HSE06 single point with band energies (18 atoms, 40 k-points, bands at 11 k-points): 40 s on 16 vCPUs (AMD EPYC).", "r²SCAN single point with independent-particle optics (18 atoms, 48 k-points, 169 bands, k·p interpolation between the k-points): 97 s on 4 vCPUs (AMD EPYC).", "r²SCAN single point with independent-particle optics (18 atoms, 48 k-points, 1 k-point for the optics, 26 empty bands): 33 s on 4 vCPUs (AMD EPYC).", "Together these used 19 vCPU-minutes."]}}